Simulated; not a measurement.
{"formula": "Ti9In2Ga", "space_group": "P4/mmm", "property": "optical response and colour of a metal", "method": {"name": "r²SCAN", "program": "dft", "known_error": "In our tests on 21 metals, its reflectance near 633 nm missed the measured one by 4 percentage points in the median, but by 19 to 28 in copper, TiN and AuAl₂, and in an earlier test by 38 in VN."}, "notes": ["The spectrum is that of independent particles, without local fields or spin–orbit coupling. The free electrons' damping isn't calculated, but taken as 0.1 eV. The transitions between bands are smeared by 0.1 eV, and their lifetimes, which would smooth peaks and dips, are left out.", "A reflectance is a flat surface's at normal incidence, and the colour is that of its mirror reflection in daylight. They and ε are means over polarisations. The film is free-standing and has that mean ε, and the sunlight is AM1.5G. The sphere is far smaller than the wavelength, and a value for a range is a mean over photon energy. The dip is the lowest clear local minimum from 390 to 750 nm, and its place is only rough.", "These are the figures of the magnetic order that is given, and can change much with that order. The plasma energy and colour can be far off if the moments are false.", "The lowest plasmon is taken as the first energy at which ε₁ rises through zero with an ε₂ under 2, or under 5 if that zero is sharp. The strongest peak of energy loss can lie far higher. Over 8 eV ε₁ often grazes zero, so the plasmon can be many eV wide, and another zero could have counted. Its energy hasn't been tested against measurement.", "The remaining notes are on the crystal's structure and ground state.", "r²SCAN can give a metal moments that are too large, or that the real one lacks, and can choose the wrong order."], "structure": {"cell": {"a": 4.171, "c": 12.457}, "sites": [["Ti", "1a", 0, 0, 0], ["Ti", "2e", 0, 0.5, 0.5], ["Ti", "2g", 0, 0, 0.3267], ["Ti", "4i", 0, 0.5, 0.1573], ["In", "2h", 0.5, 0.5, 0.3291], ["Ga", "1c", 0.5, 0.5, 0]], "relaxed_in": "r²SCAN", "starting_structure": "a calculated one from the Alexandria database"}, "values": {"unscreened_plasma_energy_of_free_electrons_eV": 2.89, "least_unscreened_plasma_energy_over_polarisations_eV": 2.69, "polarisation_of_plasmon_and_onset": "none, as they are those of the mean ε", "lowest_plasmon_eV": 14.92, "interband_onset_eV": null, "reflectance_percent": {"450 nm": 50, "550 nm": 57, "633 nm": 63, "650 nm": 63}, "permittivity_at_633_nm": {"ε1": -6.7, "ε2": 26}, "dip_in_reflectance": {"wavelength_nm": 480, "reflectance_percent": 47}, "interband_ε2": {"0.5 eV": 20, "0.75 eV": 27, "1 eV": 31, "1.25 eV": 30, "1.5 eV": 31, "2 eV": 24, "3 eV": 14, "5 eV": 6.1}, "plasmonic_quality_−ε1/ε2_at_633_nm": 0.25, "colour_CIELAB": {"L*": 80, "a*": 4, "b*": 8, "C*": 9}, "sunlight_absorbed_by_an_opaque_piece_percent": 44, "daylight_through_a_10_nm_film_percent": 24, "width_of_hyperbolic_range_eV": 0.0, "absorption_of_a_small_sphere_in_water_um2_per_um3": {"400 to 700 nm": 16, "700 to 1350 nm": 3.6}, "mean_interband_ε2_from_800_to_2500_nm": 28}, "ground_state": {"method": "r²SCAN", "program": "dft", "energy_above_hull_meV_per_atom": 15, "magnetic_order": "ferromagnetic"}, "notes_on_the_results": {"notes": ["The free electrons' plasma energy is 2.89 eV (3.0 across c and 2.7 along c). The mean ε₁ first rises through zero at 0.50 eV, but with an ε₂ of 26 that is too damped to count as a plasmon. The lowest zero that is sharp, or has little loss, is the plasmon at 14.92 eV.", "Up to 8 eV, the mean ε₂ of the transitions between bands has local peaks of 36 at 1.7 eV and 7.6 at 6.2 eV. It is already over 1 at 0.3 eV, the lowest energy that is looked at, so no onset is given. A clear window, in which it stays under 1 just above the plasmon, is looked for only where the plasmon lies under 5 eV.", "Between 0.5 and 5 eV, a small sphere of it in water absorbs with its most prominent peak at 4.70 eV, where its cross-section for each volume is 79 μm² per μm³ and ε is −1.5 + 5.7i. The sphere's plasmon needs ε₁ near −3.5 and a small ε₂.", "From 5.00 eV to 5.19 eV, ε₁ is negative for one polarisation and positive for another, and that is the widest of several such stretches. But to count as hyperbolic it has to be larger in size than ε₂ in both, and no such range is 0.05 eV wide. Within that stretch it comes nearest at 5.03 eV, where ε is −0.08 + 6.2i across c and 0.08 + 6.0i along c."]}, "run_times": {"this_property": ["r²SCAN single point with independent-particle optics (12 atoms, 400 k-points, 192 bands, k·p interpolation between the k-points, spin-polarised): 88 s on 16 vCPUs (AMD EPYC)."]}}